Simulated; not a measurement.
{"material": "amorphous SiO₂/largely crystalline HfO₂ with an oxide layer of 75% P and 25% In", "family": "dipole layers between amorphous silica and largely crystalline hafnia", "design": {"dopant": "P", "codopant": "In", "share": 25}, "added_cations_1e14_per_cm2": {"In": 1.81, "P": 5.44}, "method": "Learned potentials made this structure. NEP89 quenched the two films, and PET-MAD relaxed them, and then, with every mass set to 25 u, melted the middle of the stack at 5000 K, held it at 3200 K for 4.5 ps, cooled it to 1400 K in 9 ps and then to 100 K, and relaxed it. r²SCAN at 500 eV (PAW, Γ point, dipole correction) then relaxed it for up to 12 steps, towards 0.12 eV/Å. Atoms tagged 0 stayed where the potentials put them, and those tagged 2 moved as one body. The undoped stacks' and crystalline oxides' values were calculated beforehand in the DFT code, with the same PAW files. A threshold shift is the vacuum step of a blank, which is the same stack with a layer of HfO₂, less this stack's. In trials with P alone, no chain of bonds joined the silica to the hafnia in 3 of 16 cells. The shift of such a cell is that of two separate faces with the oxide between them, and not of a bonded gate stack.", "check_against_measurements": "This method missed its check: for six elements, differences between mean shifts were 0.32 V off, where 0.25 was allowed and predicting no change gives 0.44. That supports a large change's direction, and not its size. The other quantities are unchecked. No measured shift was compared for In. No measured shift was compared for P.", "limits": "There is no silicon channel, gate metal or fixed charge, and the layer was put at the interface by hand. The potentials have no explicit long-range electrostatics. PET-MAD's energies favour large dipoles more than r²SCAN's do, so it probably exaggerates differences between layers. The slab's free faces can set its gap. The melt's height is fixed by an assumed volume for each oxide, which the added thickness mostly repeats.", "note": "This is one small glass. Its step scatters from glass to glass by 0.6 to 1.2 V, depending on the layer, so only the mean of many is a prediction. A state's shares are as the DFT code divides it among the atoms, and another division would give other shares.", "zero_of_the_shifts": "The blank only adds HfO₂ to HfO₂, which should shift nothing, yet its vacuum step lies 0.26 ± 0.05 V from that of the stack with no layer, for an unknown cause. So the zero of these shifts is unsure by about that much, and those from the blank were mostly more negative than the measured ones.", "threshold_shift_of_all_cells_V": {"mean": -0.354, "standard_error": 0.098, "cells": 124, "mean_from_the_stack_with_no_layer": -0.081}, "r2SCAN": {"vacuum_step_hafnia_less_silica_eV": -0.847, "slab_gap_eV": 4.015, "highest_filled_state_shares": {"O": 0.95, "Si": 0.0, "Hf": 0.05, "P": 0.0, "In": 0.0}, "lowest_empty_state_shares": {"O": 0.53, "Si": 0.0, "Hf": 0.12, "P": 0.04, "In": 0.31}, "threshold_shift_V": 0.113, "largest_force_left_eV_per_angstrom": 0.347, "dopants": {"In": {"effective_coordination_number": 4.81, "oxygen_bond_angstrom": 2.096, "share_of_its_oxygens_on_Si": 0.0, "share_of_its_oxygens_on_Hf": 0.3}, "P": {"effective_coordination_number": 3.93, "oxygen_bond_angstrom": 1.537, "share_of_its_oxygens_on_Si": 0.09, "share_of_its_oxygens_on_Hf": 0.5}}, "Si_O_Si_bridges": 47, "oxygens_on_one_Si": 2, "O_O_bonds": 0}, "structure_from_the_learned_potentials": {"cell_angstrom": [10.5, 10.5, 30.0], "elements": "O O Si O O O O O O O Si O O O Si Si O O Si Si O O Si Si O O Si O Si Si O Si Si Si Si Si O Si Si O Si O Si O O O O O Si O O O O O O Si O O O O O O O Si O O Si O O O O O O Hf Hf Hf O O O Hf O O O O O Hf O O O Hf Hf Hf O O O Hf O O O O O Hf O O O O O O O Hf O O O O Hf O Hf O O Hf Hf O O O Hf O O O O O Hf O Hf Hf Hf Hf O Hf O O O Hf O Hf P O O O O O P In O O P O O O O O O O P O P O In O P O", "tags": "10100010110100101111011010000011100011111111101011110000100000100001011122112221211122111112122221211212212122121111121221112222222111121112222111111111111111111111111111", "positions_angstrom": [[8.67, 9.192, 9.968], [10.096, 2.97, 6.044], [1.11, 9.338, 11.047], [10.276, 7.886, 8.167], [8.275, 9.634, 7.524], [0.673, 5.413, 7.285], [8.057, 3.842, 10.378], [6.567, 9.819, 5.379], [0.491, 7.866, 11.368], [3.483, 9.18, 19.575], [7.968, 6.648, 6.393], [6.036, 5.454, 12.985], [10.433, 0.871, 7.588], [6.603, 4.826, 8.385], [6.33, 6.802, 12.066], [10.237, 1.318, 6.034], [4.207, 3.542, 12.937], [8.122, 0.676, 12.049], [8.107, 2.013, 12.993], [1.18, 6.394, 11.201], [8.426, 7.992, 5.537], [2.83, 3.844, 10.552], [5.657, 3.966, 12.376], [3.906, 7.888, 7.943], [2.787, 6.634, 11.423], [9.047, 0.356, 5.409], [1.273, 0.52, 8.419], [5.052, 3.951, 6.563], [8.095, 9.594, 5.911], [8.754, 8.41, 8.475], [0.091, 3.153, 10.731], [3.645, 7.987, 11.083], [3.171, 2.458, 9.726], [2.573, 0.771, 5.879], [4.541, 2.48, 7.014], [5.128, 10.182, 6.044], [2.67, 9.234, 11.543], [0.244, 3.64, 12.246], [9.036, 0.088, 10.819], [7.285, 9.334, 14.772], [6.82, 4.8, 9.973], [5.05, 7.772, 11.876], [3.008, 3.024, 11.994], [1.008, 6.072, 9.636], [0.476, 5.274, 12.167], [2.347, 10.496, 7.315], [6.036, 0.778, 16.129], [4.578, 6.407, 7.794], [9.293, 2.948, 9.823], [9.458, 2.937, 12.972], [6.961, 6.291, 10.654], [6.81, 2.907, 12.664], [7.896, 7.128, 7.962], [5.435, 1.147, 6.726], [3.135, 2.264, 6.218], [9.962, 4.317, 7.006], [5.553, 4.157, 10.763], [4.354, 2.448, 8.62], [2.32, 7.533, 7.704], [6.473, 6.124, 6.036], [8.878, 5.3, 6.283], [1.109, 0.936, 5.198], [4.036, 8.276, 9.521], [0.96, 6.769, 8.179], [9.624, 3.639, 8.453], [4.681, 8.892, 6.929], [5.628, 5.337, 7.186], [1.83, 1.888, 9.042], [3.78, 10.468, 5.12], [10.477, 10.371, 11.594], [1.632, 3.015, 12.842], [1.17, 9.818, 9.483], [5.777, 5.657, 22.87], [7.032, 2.155, 24.451], [8.588, 4.176, 19.491], [5.507, 2.178, 20.782], [8.5, 5.659, 23.056], [5.778, 2.156, 22.869], [5.74, 0.406, 24.826], [10.245, 8.283, 16.259], [5.738, 7.412, 24.825], [1.734, 0.495, 20.706], [10.337, 6.033, 16.447], [3.284, 3.904, 17.292], [0.485, 3.908, 24.817], [9.616, 7.408, 23.344], [9.908, 7.249, 21.253], [8.34, 0.19, 17.93], [7.49, 6.01, 19.917], [9.793, 1.46, 17.221], [8.486, 0.037, 19.868], [7.034, 9.154, 24.451], [4.471, 0.398, 21.328], [3.252, 2.158, 23.065], [5.78, 9.153, 22.868], [9.615, 3.908, 23.343], [0.486, 0.407, 24.818], [10.078, 5.684, 19.237], [8.502, 9.157, 23.057], [10.081, 9.161, 19.573], [4.952, 7.386, 21.146], [4.364, 7.41, 23.355], [6.774, 0.614, 20.578], [8.182, 7.406, 24.874], [2.927, 3.908, 24.877], [7.443, 8.74, 20.075], [5.739, 3.91, 24.826], [4.518, 3.969, 21.303], [8.179, 3.908, 24.87], [1.777, 9.156, 24.451], [9.848, 3.938, 21.179], [0.485, 7.407, 24.818], [3.255, 0.416, 17.673], [0.906, 1.555, 18.437], [5.656, 5.524, 20.681], [8.738, 4.658, 15.06], [0.477, 2.053, 20.594], [0.528, 5.652, 22.861], [9.275, 7.84, 14.522], [1.778, 5.655, 24.45], [7.034, 5.658, 24.451], [1.956, 7.218, 20.692], [7.926, 2.354, 16.757], [6.862, 3.649, 20.315], [9.615, 0.408, 23.345], [3.25, 9.16, 23.065], [2.926, 0.408, 24.88], [3.251, 5.659, 23.064], [0.525, 2.156, 22.863], [8.181, 0.406, 24.872], [4.366, 0.408, 23.356], [9.723, 0.549, 21.318], [8.893, 7.417, 19.427], [1.16, 9.082, 20.79], [5.494, 9.3, 20.665], [4.366, 3.91, 23.354], [1.783, 3.602, 19.998], [2.737, 2.414, 18.51], [4.51, 2.15, 19.145], [0.527, 9.153, 22.863], [8.498, 2.157, 23.057], [1.779, 2.157, 24.449], [2.924, 7.408, 24.878], [0.847, 5.619, 20.776], [7.76, 7.948, 14.36], [4.916, 5.618, 16.392], [4.622, 5.406, 18.877], [10.328, 3.478, 16.676], [8.996, 1.352, 9.778], [8.59, 8.048, 17.442], [3.904, 9.677, 18.195], [6.773, 5.017, 15.66], [9.198, 2.193, 19.308], [5.463, 9.592, 18.338], [6.905, 1.942, 15.712], [3.659, 8.513, 17.1], [6.026, 3.134, 15.321], [2.738, 6.238, 17.451], [7.84, 1.499, 14.507], [3.454, 1.657, 11.157], [8.321, 4.828, 17.471], [1.787, 7.743, 15.557], [2.334, 7.663, 16.952], [6.94, 6.999, 15.225], [9.519, 4.764, 16.381], [7.463, 7.68, 12.844], [7.034, 9.545, 16.829], [10.279, 10.276, 16.221], [3.988, 5.242, 17.506], [1.246, 8.168, 17.872]]}, "structure_after_r2SCAN": {"cell_angstrom": [10.5, 10.5, 30.0], "elements": "O O Si O O O O O O O Si O O O Si Si O O Si Si O O Si Si O O Si O Si Si O Si Si Si Si Si O Si Si O Si O Si O O O O O Si O O O O O O Si O O O O O O O Si O O Si O O O O O O Hf Hf Hf O O O Hf O O O O O Hf O O O Hf Hf Hf O O O Hf O O O O O Hf O O O O O O O Hf O O O O Hf O Hf O O Hf Hf O O O Hf O O O O O Hf O Hf Hf Hf Hf O Hf O O O Hf O Hf P O O O O O P In O O P O O O O O O O P O P O In O P O", "tags": "10100010110100101111011010000011100011111111101011110000100000100001011122112221211122111112122221211212212122121111121221112222222111121112222111111111111111111111111111", "positions_angstrom": [[8.657, 9.2, 9.962], [10.096, 2.97, 6.044], [1.106, 9.345, 11.049], [10.276, 7.886, 8.167], [8.275, 9.634, 7.524], [0.673, 5.413, 7.285], [8.06, 3.86, 10.378], [6.567, 9.819, 5.379], [0.506, 7.866, 11.377], [3.603, 9.221, 19.968], [7.968, 6.648, 6.393], [5.858, 5.506, 12.938], [10.433, 0.871, 7.588], [6.603, 4.826, 8.385], [6.334, 6.838, 12.142], [10.237, 1.318, 6.034], [4.197, 3.479, 12.937], [8.106, 0.763, 11.971], [8.083, 2.041, 12.992], [1.214, 6.402, 11.204], [8.426, 7.992, 5.537], [2.827, 3.827, 10.565], [5.623, 3.999, 12.388], [3.906, 7.888, 7.943], [2.82, 6.665, 11.42], [9.047, 0.356, 5.409], [1.273, 0.52, 8.419], [5.052, 3.951, 6.563], [8.095, 9.594, 5.911], [8.754, 8.41, 8.475], [0.053, 3.118, 10.768], [3.676, 8.026, 11.09], [3.168, 2.449, 9.723], [2.573, 0.771, 5.879], [4.541, 2.48, 7.014], [5.128, 10.182, 6.044], [2.671, 9.254, 11.543], [0.23, 3.638, 12.271], [9.03, 0.112, 10.786], [7.033, 8.871, 15.261], [6.815, 4.823, 9.993], [5.102, 7.867, 11.865], [2.995, 2.982, 11.997], [1.028, 6.082, 9.64], [0.514, 5.266, 12.158], [2.347, 10.496, 7.315], [6.323, 0.664, 16.37], [4.578, 6.407, 7.794], [9.278, 2.95, 9.82], [9.427, 2.996, 13.036], [6.979, 6.303, 10.721], [6.808, 2.994, 12.763], [7.896, 7.128, 7.962], [5.435, 1.147, 6.726], [3.135, 2.264, 6.218], [9.962, 4.317, 7.006], [5.564, 4.127, 10.761], [4.354, 2.448, 8.62], [2.32, 7.533, 7.704], [6.473, 6.124, 6.036], [8.878, 5.3, 6.283], [1.109, 0.936, 5.198], [4.039, 8.297, 9.514], [0.96, 6.769, 8.179], [9.624, 3.639, 8.453], [4.681, 8.892, 6.929], [5.628, 5.337, 7.186], [1.824, 1.895, 9.031], [3.78, 10.468, 5.12], [10.459, 10.374, 11.582], [1.614, 2.981, 12.839], [1.165, 9.823, 9.484], [5.688, 5.575, 23.514], [6.943, 2.073, 25.096], [8.542, 4.045, 20.183], [5.368, 2.106, 21.427], [8.411, 5.577, 23.701], [5.689, 2.073, 23.514], [5.651, 0.324, 25.471], [10.233, 8.037, 16.75], [5.649, 7.33, 25.47], [1.595, 0.279, 21.482], [10.499, 5.876, 17.204], [3.402, 3.946, 17.828], [0.396, 3.825, 25.462], [9.527, 7.325, 23.989], [9.82, 7.241, 21.873], [8.287, 0.164, 18.474], [7.4, 5.894, 20.486], [9.892, 1.218, 17.828], [8.368, -0.018, 20.434], [6.945, 9.072, 25.096], [4.389, 0.308, 21.973], [3.163, 2.076, 23.71], [5.691, 9.07, 23.512], [9.526, 3.825, 23.988], [0.397, 0.324, 25.463], [9.98, 5.614, 19.906], [8.413, 9.074, 23.702], [9.953, 9.077, 20.096], [4.877, 7.324, 21.783], [4.275, 7.328, 24.0], [6.616, 0.556, 21.038], [8.092, 7.323, 25.519], [2.838, 3.825, 25.522], [7.335, 8.665, 20.639], [5.65, 3.827, 25.471], [4.44, 3.92, 21.956], [8.09, 3.825, 25.514], [1.688, 9.074, 25.096], [9.766, 3.836, 21.83], [0.396, 7.325, 25.463], [3.35, 0.533, 18.12], [0.961, 1.327, 19.148], [5.574, 5.463, 21.32], [9.126, 4.448, 15.704], [0.458, 1.88, 21.229], [0.439, 5.569, 23.506], [9.206, 7.679, 14.989], [1.689, 5.573, 25.094], [6.944, 5.575, 25.095], [1.852, 7.142, 21.297], [8.442, 2.01, 16.631], [6.76, 3.531, 20.901], [9.526, 0.326, 23.99], [3.161, 9.078, 23.71], [2.837, 0.326, 25.525], [3.161, 5.577, 23.708], [0.436, 2.073, 23.508], [8.092, 0.324, 25.517], [4.277, 0.326, 24.001], [9.566, 0.461, 21.932], [8.781, 7.341, 20.018], [0.917, 8.917, 21.458], [5.378, 9.235, 21.231], [4.277, 3.827, 23.999], [1.638, 3.54, 20.569], [2.614, 2.478, 18.986], [4.227, 2.182, 19.884], [0.438, 9.07, 23.508], [8.409, 2.074, 23.702], [1.69, 2.074, 25.094], [2.835, 7.325, 25.523], [0.774, 5.515, 21.404], [7.695, 7.628, 14.68], [5.39, 5.446, 17.284], [4.44, 5.472, 19.586], [10.674, 3.309, 17.449], [9.008, 1.352, 9.719], [8.565, 7.863, 17.959], [3.989, 9.763, 18.591], [7.12, 4.755, 16.351], [9.194, 2.081, 19.88], [5.535, 9.645, 18.675], [7.196, 1.743, 15.791], [3.637, 8.664, 17.459], [6.371, 3.017, 15.619], [3.048, 6.302, 17.663], [7.798, 1.307, 14.414], [3.431, 1.625, 11.142], [8.503, 4.466, 18.072], [1.772, 7.727, 16.004], [2.402, 7.69, 17.373], [7.014, 6.406, 15.231], [9.81, 4.533, 17.065], [7.448, 7.6, 13.109], [7.125, 9.445, 17.264], [10.271, 10.023, 16.825], [4.147, 5.246, 18.11], [1.318, 8.024, 18.368]]}, "run_times": ["melt and quench of 2 cells with the learned potential PET-MAD, 64 runs (170 atoms): 2,141 to 4,055 s each on 4 vCPUs (AMD EPYC, Intel Xeon).", "r²SCAN relaxation, 128 runs (170 atoms): 120 to 1,456 s each on 16 vCPUs (AMD EPYC, Intel Xeon).", "HSE06 single point, 4 runs (170 atoms): 403 to 1,291 s each on 16 vCPUs (AMD EPYC, Intel Xeon)."]}